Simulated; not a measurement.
{"formula": "CaZn2Ti2O7", "space_group": "Imm2", "property": "band gap under pressure", "method": {"name": "r²SCAN, from cells of slightly less and more volume with the shape and atoms relaxed, at 0 K", "program": "dft", "known_error": "In our tests of r²SCAN on nine mostly stiff crystals without moments, the gap's dE/d ln V was on average 1.0 eV from the measured one and its dE/dP 7 meV per GPa, though a soft crystal's error per GPa can be many times that."}, "notes": ["The remaining notes are on the crystal's structure and ground state.", "In a wide-gap oxide of Ti, V, Nb, Ta, Mo or W, the gap in r²SCAN is typically 0 to 15% below the measured edge of absorption, by our tests."], "caution": "Some of these results are doubtful; see the notes after them.", "values": {"gap_slope_with_pressure_meV_per_GPa": 6.2, "gap_slope_with_log_volume_eV": -0.7, "least_direct_gap_slope_with_log_volume_eV": 0.39, "hydrostatic_bulk_modulus_GPa": 114}, "structure": {"cell": {"a": 3.569, "b": 16.103, "c": 4.915}, "sites": [["Ca", "2a", 0, 0, 0], ["Zn", "4d", 0, 0.2799, 0.4422], ["Ti", "4d", 0, 0.389, 0.939], ["O", "2b", 0, 0.5, 0.8087], ["O", "4d", 0, 0.1166, 0.3151], ["O", "4d", 0, 0.2665, 0.8498], ["O", "4d", 0, 0.3985, 0.3032]], "relaxed_in": "r²SCAN", "starting_structure": "a calculated one from the Alexandria database"}, "ground_state": {"method": "r²SCAN", "program": "dft", "energy_above_hull_meV_per_atom": 58, "band_gap_eV": 3.06, "magnetic_order": "none"}, "notes_on_the_results": {"notes": ["With 2% less and more volume (steps of 0.02 in ln V), and the shape and atoms relaxed, the pressure changes by +2.39 and −2.17 GPa, which is a bulk modulus of 114 GPa. Each 1% of volume changes a by 0.31%, b by 0.20% and c by 0.49%.", "The r²SCAN gap changes by +16 meV when squeezed and by −12 meV when stretched, so dE/d ln V is −0.70 eV and dE/dP is 6.2 meV per GPa.", "The least direct gap changes by −7 meV when squeezed and by +8 meV when stretched, so its dE/d ln V is 0.39 eV and its dE/dP is −3.4 meV per GPa.", "A slope of under 1 eV in the volume is within the method's error, so even its sign is unsure."]}, "run_times": {"this_property": ["r²SCAN relaxation in a fixed cell, 8 runs (12 atoms, 288 k-points): from 10 s (2 steps) to 18 s (6 steps) on 16 vCPUs, summing to 2.0 min.", "r²SCAN single point with band energies, 3 runs (12 atoms, 80 k-points, bands at 38 k-points): 21 to 22 s each on 4 vCPUs (AMD EPYC), summing to 64 s.", "Together these used 36 vCPU-minutes."]}}